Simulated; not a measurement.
{"formula": "LuBiO4", "space_group": "C2/c", "property": "Bader charges", "method": {"name": "r²SCAN, with Bader's analysis of the density", "program": "our DFT code", "known_error": "In our tests on over 100 crystals, our DFT code's and VASP's mean charges of an element differed by 0.01 e in the median, and by about 0.3 e at most, in perchlorates, where our DFT code's match a calculation with all the electrons."}, "notes": ["A Bader charge is not an oxidation state: in a salt it's usually smaller, and in an alloy it also counts how the atoms share the space.", "Our own script averages the atoms' charges, and gives any maximum of the density on a bond between two like atoms of a non-metal or metalloid to those atoms.", "The values leave out spin–orbit coupling.", "The remaining notes are on the crystal's structure and ground state.", "The ground state's two gaps alone don't show whether spin–orbit coupling has inverted the bands."], "values": {"mean_charges_e": {"Lu": 2.27, "Bi": 2.57, "O": -1.21}, "mean_basin_volumes_Å3": {"Lu": 11.5, "Bi": 13.1, "O": 12.9}}, "structure": {"cell": {"a": 7.169, "b": 10.979, "c": 5.201, "beta": 131.8}, "sites": [["Lu", "4e", 0, 0.134, 0.25], ["Bi", "4e", 0, 0.6065, 0.25], ["O", "8f", 0.1824, 0.2807, 0.672], ["O", "8f", 0.248, 0.0279, 0.761]], "relaxed_in": "r²SCAN", "starting_structure": "a calculated one from the Open Quantum Materials Database"}, "ground_state": {"method": "r²SCAN", "program": "our DFT code", "energy_above_hull_meV_per_atom": 0, "magnetic_order": "none"}, "notes_on_the_results": {"notes": ["The remaining notes are on the crystal's structure and ground state.", "At its size, the gap in r²SCAN is typically 20 to 40% too narrow, by our tests, and can be under half the real one."]}, "run_times": {"this_property": ["Our DFT code, r²SCAN single point with Bader charges (12 atoms, 245 k-points): 23 s on 4 vCPUs (AMD EPYC)."]}}